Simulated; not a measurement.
{"formula": "Cs3P7", "space_group": "P4_1", "property": "spin–orbit splittings at the band edges", "method": {"name": "r²SCAN with spin–orbit coupling", "program": "dft", "known_error": "In our tests on 11 semiconductors with no atom heavier than tellurium, r²SCAN's split-off energies were typically 5% under the measured ones (in Carrier and Wei, arXiv:cond-mat/0403409), while its gaps are usually too narrow, and its spin splittings have had only one test against measurement (Sakano et al., arXiv:1205.3005)."}, "notes": ["The bands, and so the gap, were made self-consistent with spin–orbit coupling, with no atom moved.", "Coordinates of k are in the reciprocal axes of the conventional cell.", "The remaining notes are on the crystal's structure and ground state.", "The gap in r²SCAN+rVV10 is typically 20 to 30% too narrow, by our tests."], "structure": {"cell": {"a": 9.015, "c": 16.658}, "sites": [["Cs", "4a", 0.0225, 0.1627, 0.006], ["Cs", "4a", 0.2579, 0.3832, 0.5], ["Cs", "4a", 0.2674, 0.5827, 0.9116], ["P", "4a", 0.0019, 0.3427, 0.7966], ["P", "4a", 0.0093, 0.7128, 0.1615], ["P", "4a", 0.0284, 0.3544, 0.1915], ["P", "4a", 0.0974, 0.4434, 0.3072], ["P", "4a", 0.1108, 0.5236, 0.1085], ["P", "4a", 0.2064, 0.3743, 0.7179], ["P", "4a", 0.2104, 0.6039, 0.6889]], "relaxed_in": "r²SCAN+rVV10", "starting_structure": "a calculated one from the Materials Project"}, "values": {"r²SCAN_gap_without_the_coupling_eV": 2.63, "r²SCAN_gap_with_the_coupling_eV": 2.62, "valence_top_at": "near k = (0.35, 0.44, 0)", "conduction_bottom_at": "X", "valence_spin_splitting_meV": 9, "conduction_spin_splitting_meV": 0, "conduction_spin_splitting_coefficient_α_eV_Å": "under 0.05"}, "ground_state": {"method": "r²SCAN+rVV10", "program": "dft", "energy_above_hull_meV_per_atom": 0, "magnetic_order": "none"}, "notes_on_the_results": {"notes": ["Without the coupling, neither edge is a threefold level that lies clear of the other bands, so no split-off energy is given.", "Spins at the valence edge: the band's two branches lie 9.0 meV apart. The edge lies 0.111 Å⁻¹ from M, where time reversal makes them meet, and 7.6 meV higher than the band there. The mean of the two branches is higher at the edge too, and without the coupling the edge already lies 0.14 Å⁻¹ from M. So it has been moved by something besides the splitting, and no linear coefficient describes it. Close to M the band's branches part by 2αk, with α of 0.10 eV Å across [0 0 1] and under 0.05 along it, which doesn't count as the edge's.", "Spins at the conduction edge: the band's two branches lie within 1 meV of each other. Near X they have no splitting that is linear in k, or one with a coefficient under 0.05 eV Å. The fit gives about 0.019, which is too small to be resolved here."]}, "run_times": {"this_property": ["r²SCAN single point (40 atoms, 8 k-points): 27 s on 4 vCPUs (AMD EPYC).", "r²SCAN single point (40 atoms, 36 k-points): 18 s on 16 vCPUs (AMD EPYC).", "r²SCAN single point with band energies, 3 runs (40 atoms, 8 k-points): from 25 s (bands at 18 k-points) to 70 s (bands at 46 k-points) on 16 vCPUs (AMD EPYC), summing to 2.6 min.", "r²SCAN+SOC single point with band energies (40 atoms, 8 k-points, with a search for the band edges over many further k-points): 5.9 min on 16 vCPUs (AMD EPYC).", "Together these used 2.4 vCPU-hours."]}}